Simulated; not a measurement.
{"formula": "InP3", "space_group": "R-3m", "property": "plasma frequency and Fermi velocity", "method": {"name": "r²SCAN", "program": "The DFT code and BoltzTraP2 26.3.1", "known_error": "In our tests on 28 metals, its plasma frequencies missed the measured ones by 13% in the median and were mostly too high, most of all in the magnets Fe and FeSn, at 1.7 and 2.6 times the measured."}, "notes": ["BoltzTraP2 interpolated the bands from 144 irreducible k-points. The sums over the Fermi surface are at 300 K, without spin–orbit coupling. The plasma frequency is Drude's, unscreened. All electrons are taken to have one mean free path λ, which isn't calculated. Correlations that make electrons heavier are left out."], "values": {"plasma_frequency_eV": 1.72, "rms_fermi_velocity_1e5_m_per_s": 4.68, "resistivity_times_mean_free_path_1e-16_ohm_m2": 92.2, "lowest_plasma_frequency_eV": 1.71, "highest_plasma_frequency_eV": 1.72, "resistivity_times_mean_free_path_along_best_axis_1e-16_ohm_m2": 89.9, "resistivity_times_mean_free_path_along_worst_axis_1e-16_ohm_m2": 93.4}, "structure": {"cell": {"a": 7.485, "c": 10.083}, "sites": [["In", "6c", 0, 0, 0.2286], ["P", "18h", 0.1488, 0.8512, 0.5529]], "relaxed_in": "r²SCAN", "starting_structure": "a measured one from the Crystallography Open Database"}, "ground_state": {"method": "r²SCAN", "program": "dft", "energy_above_hull_meV_per_atom": 54, "magnetic_order": "none"}, "notes_on_the_results": {"notes": ["The plasma frequency is 1.71 eV in the ab plane and 1.72 along c, with a root mean square of 1.72.", "The resistivity times λ is 93.4 × 10⁻¹⁶ Ω m² in the ab plane and 89.9 along c, with a harmonic mean of 92.2."]}, "run_times": {"this_property": ["r²SCAN single point with band energies (8 atoms, 7×7×7 k-mesh, bands at 58 k-points): 6 s on 4 vCPUs (AMD EPYC).", "r²SCAN single point with band energies, 2 runs (8 atoms, 7×7×7 k-mesh): 6 s (bands at 144 k-points) and 7 s (bands at 320 k-points) on 16 vCPUs (AMD EPYC).", "BoltzTraP2, band interpolation and Boltzmann transport, 2 runs (8 atoms, 6 bands): 5 s (58 irreducible k-points) and 5 s (144 irreducible k-points) on 4 vCPUs (AMD EPYC).", "Together these used 4.5 vCPU-minutes."]}}